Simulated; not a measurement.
{"film": "amorphous In–Ga–Zn oxide (In:Ga:Zn = 1:1:2)", "defect": "one added H", "method": "Plane-wave PAW DFT in VASP 6.6.1, with the potentials In_d, Ga_d_GW, Zn, O and H, at 450 eV, in a periodic amorphous cell of about 72 metal atoms, made self-consistent at the one k-point (¼, ¼, ¼). Each run begins with a rough one in PBEsol, which in a charged cell gives a BRMIX warning, as it starts from neutral atoms. Every run is a single point at a structure that r²SCAN relaxed in our DFT code, in a cell that a learned potential had quenched. A defect's structure is a minimum from a search about one site. It needn't be the lowest there, nor its charge the stable one. The cell has one defect for about 100 O, and a uniform background cancels any charge. Its O are matched to the perfect film's by the least movement, which also names any vacant site, and a distance from the defect is from the nearest of that site and its H. r²SCAN and LAK are meta-GGAs, and HSE06 is a screened hybrid. A quadrupole coupling, as NMR sees it, is C_Q = eQV_zz/h, where V_zz is the largest principal value in size of the electric field gradient at the nucleus, with the atoms at rest and no spin. η is that tensor's asymmetry, from 0 to 1, and near 1 the sign of C_Q means little. Q is 2.85783 for ²H, −25.58 for ¹⁷O, 772 for ¹¹⁵In, 107 for ⁷¹Ga and 122 for ⁶⁷Zn, in mb (Pyykkö, Mol. Phys. 116, 1328, 2018), the last good to 8%. The cores are frozen, so their polarisation is left out. The atoms described are any H, any hydroxyl's O, the nearest metal to any H on metal and, where electrons are trapped, the nearby metal or pair of metals whose spheres gain most s electrons in r²SCAN. Beside an H, those must also match the metals that hold the electrons in our DFT code. If that leaves no O or no metal, the most changed one is added, which is that within 4 Å whose 1s level the defect moves most, up or down. In, Ga and Zn count as bonded to O within 2.65, 2.35 and 2.5 Å, and to H within 2.45, 2.2 and 2.25, and H to O within 1.3.", "film's_making": "The film is modelled by 8 cubic, periodic and stoichiometric cells of 162 atoms, with no surface and no hydrogen of their own. A learned potential cooled each from a melt, at 30 K/ps from 1,900 to 700 K, at no pressure. Most compositions were cooled more slowly, but those like this one then tend to crystallise. r²SCAN relaxed the cells to zero pressure, though a cube keeps a shear stress of about 1 GPa, and aged them: it put a vacancy (neutral, and +2) or a proton at each O, or a hydride beside each metal atom, relaxed, undid that and relaxed again, and kept any form that was over 0.04 eV lower with no O–O or metal–metal bond. A wider search can still find lower ones. A sputtered or ALD film isn't made so, and its structure may differ.", "known_errors": "Against PySCF's r²SCAN with all electrons in 11 small molecules, the gradients at In, Ga and Zn were on average 10 to 12% too small with the usual potentials, and 2 to 4% with semicore ones, which free the next s and p shells. With either they were about 4% too small at O, and 3% too large at H. In four cells of amorphous InGaZnO₄, semicore potentials raised In's by 10%, Ga's by 9% and Zn's by 4%. No value here is corrected for that. In five defects' cells with the usual potentials, a cutoff of 600 eV or four k-points moved an element's in r²SCAN by under 1% on average. No larger cell was tried, and no second code has repeated a film.", "lab_check": "Against seven measured couplings of Zn, Ga and O in crystalline oxides and hydroxides, r²SCAN's median miss was 20%, which misses our bar of 15%, LAK's 20% and HSE06's 18%. r²SCAN's were 20 to 26% too small at three Ga, 43% at the one Zn, and up to 17% too large at three O. With semicore potentials, which we tried afterwards, its median miss was 18%. We found none at In or H, or in a film.", "series": "Quadrupole couplings: added H atoms in amorphous In–Ga–Zn oxide (In:Ga:Zn = 1:1:2)", "cell": {"name": "cell 7, site 125", "atoms_with_no_defect": "In18 Ga18 Zn36 O90", "side_Å": 12.91, "film's_density_g/cm³": 5.67}, "charge": "−1", "hydrogen_is": "a hydroxyl", "atoms_within_4_Å_of_the_defect_or_described_below,_by_their_numbers_in_this_cell,_xyz_in_Å": "H 162: 0.00 0.00 0.00; O 152: -0.10 -0.99 -0.11; O 133: 0.69 1.49 0.16; Ga 30: 1.65 -1.57 -0.22; Zn 39: -1.34 -1.61 1.29; Ga 27: 0.84 1.59 -1.77; Ga 23: 2.33 1.17 1.02; Zn 46: -0.80 2.91 0.05; O 150: 2.98 -0.39 0.23; O 90: -1.33 -0.59 2.96; Zn 51: 0.07 0.10 -3.39; O 99: 1.74 -2.64 1.30; O 97: -2.50 2.25 -0.80; O 125: -3.12 -1.58 0.54; O 122: 2.29 0.50 2.77; O 83: -0.01 3.29 -1.71; O 73: 2.30 -2.31 -1.77; O 89: 2.62 1.95 -2.23", "about_this_form": ["Its H is bonded as at charge +1, and metals nearby trap the two further electrons. Except in Ga-rich films with no In, such forms nearly always lie over their site's form at +1 in HSE06, even with the Fermi level at the conduction edge.", "The film doesn't go back once this defect is undone, so its changes include a lasting rearrangement."], "nuclei": [{"nucleus": "²H of atom 162", "is": "a hydroxyl's H", "neighbours_(and_how_many_O_each_metal_has)": "nearest O at 0.996 and 1.65 Å; its O has Ga at 1.85 Å (4 O), Zn at 1.97 Å (4 O)", "C_Q_MHz": {"r²SCAN": 0.199, "LAK": 0.197, "HSE06": 0.199}, "η": {"r²SCAN": 0.11, "LAK": 0.12, "HSE06": 0.11}}, {"nucleus": "¹⁷O of atom 152", "is": "a hydroxyl's O", "neighbours_(and_how_many_O_each_metal_has)": "Ga at 1.85 Å (4 O), Zn at 1.97 Å (4 O); H at 0.996 Å", "from_the_defect_Å": 1.0, "in_the_perfect_film": "Ga at 1.85 Å (4 O), Ga at 1.87 Å (4 O), Zn at 1.90 Å (4 O)", "moved_from_there_Å": 1.89, "in_the_perfect_film_in_r²SCAN": {"C_Q_MHz": 5.37, "η": 0.85}, "C_Q_MHz": {"r²SCAN": 5.88, "LAK": 5.73, "HSE06": 6.01}, "η": {"r²SCAN": 0.51, "LAK": 0.6, "HSE06": 0.5}}, {"nucleus": "⁶⁷Zn of atom 51", "is": "a metal with a share of the trapped electrons", "neighbours": "O at 2.07, 2.12 and 2.15 Å; nearest metal Ga at 2.34 Å", "from_the_defect_Å": 3.4, "in_the_perfect_film": "O at 1.90, 1.96, 1.97 and 2.11 Å; nearest metal Zn at 2.77 Å", "moved_from_there_Å": 0.17, "s_electrons_gained_in_r²SCAN": 0.11, "in_the_perfect_film_in_r²SCAN": {"C_Q_MHz": 27.9, "η": 0.04}, "C_Q_MHz": {"r²SCAN": 28.2, "LAK": 28.6, "HSE06": 28.8}, "η": {"r²SCAN": 0.86, "LAK": 0.87, "HSE06": 0.93}}, {"nucleus": "⁷¹Ga of atom 27", "is": "a metal with a share of the trapped electrons", "neighbours": "O at 1.87, 1.89 and 1.94 Å; nearest metal Zn at 2.34 Å", "from_the_defect_Å": 2.52, "in_the_perfect_film": "O at 1.81, 1.85, 1.85 and 1.87 Å; nearest metal Zn at 2.71 Å", "moved_from_there_Å": 0.47, "s_electrons_gained_in_r²SCAN": 0.1, "in_the_perfect_film_in_r²SCAN": {"C_Q_MHz": 18.9, "η": 0.42}, "C_Q_MHz": {"r²SCAN": -22.3, "LAK": -23.2, "HSE06": -23.5}, "η": {"r²SCAN": 0.62, "LAK": 0.61, "HSE06": 0.61}}], "other_atoms_within_4_Å": {"columns": "the atom (and its neighbours), its distance from the defect in Å, C_Q in MHz in the perfect film in r²SCAN, the same here in r²SCAN, LAK and HSE06, and η here in r²SCAN", "rows": ["O 133 (Ga2Zn) 1.65 5.37 4.12 3.93 4.24 0.68", "Ga 30 (4 O) 2.29 -10.6 11.9 11.9 12.2 0.82", "Zn 39 (4 O) 2.46 29.8 9.2 9.3 9.4 0.30", "Ga 23 (4 O) 2.80 21.1 -13.2 -13.0 -13.6 0.88", "Zn 46 (4 O) 3.02 31.1 -23.2 -23.4 -24.1 0.96", "O 150 (Ga2Zn, was InGa2Zn) 3.02 3.14 5.10 4.79 5.25 0.42", "O 90 (Ga2Zn) 3.30 5.00 5.08 4.76 5.23 0.24", "O 99 (In2Ga, was In2GaZn) 3.42 -2.05 5.05 4.70 5.30 0.27", "O 97 (InGaZn) 3.45 5.18 5.33 5.02 5.50 0.42", "O 125 (InZn2) 3.54 4.34 4.14 3.76 4.37 0.69", "O 122 (In2Ga) 3.63 5.29 5.61 5.15 5.87 0.58", "O 83 (Ga2Zn) 3.70 4.39 5.19 4.87 5.35 0.40", "O 73 (InGaZn) 3.71 5.46 5.67 5.25 5.89 0.95", "O 89 (In2Ga) 3.96 4.36 4.19 3.79 4.42 0.38"]}, "run_times": ["r²SCAN ground state, with core levels and field gradients, in VASP, 2 runs (162 to 163 atoms): 701 to 710 s each on 16 vCPUs (AMD EPYC).", "LAK ground state, with core levels and field gradients, in VASP (163 atoms): 685 s on 16 vCPUs (AMD EPYC).", "HSE06 ground state, with core levels and field gradients, in VASP (163 atoms): 3,575 s on 16 vCPUs (AMD EPYC)."]}